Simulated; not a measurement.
{"formula": "MnTe", "space_group": "P2_1/m", "property": "altermagnetism and spin splitting", "method": {"name": "r²SCAN+rVV10", "program": "dft", "known_error": "Its classing of a given order agreed with a second analysis for all 137 antiferromagnets in our tests, so it is as sure as the calculated order and structure."}, "notes": ["The values leave out spin–orbit coupling.", "The remaining notes are on the crystal's structure and ground state.", "Without a U, the gap in r²SCAN+rVV10 of a compound with moments on an open d shell can be several times too narrow.", "r²SCAN+rVV10 can choose the wrong magnetic order, or give one to a crystal that really has none."], "structure": {"cell": {"a": 7.57, "b": 4.152, "c": 10.731, "beta": 100.41}, "sites": [["Mn", "2e", 0.0574, 0.25, 0.4139], ["Mn", "2e", 0.1959, 0.25, 0.7266], ["Mn", "2e", 0.6091, 0.25, 0.0822], ["Te", "2e", 0.5564, 0.25, 0.8256], ["Te", "2e", 0.7346, 0.25, 0.4822], ["Te", "2e", 0.968, 0.25, 0.1617]], "relaxed_in": "r²SCAN+rVV10", "starting_structure": "a calculated one from the Alexandria database"}, "values": {"is_altermagnet": false, "largest_spin_moment_within_a_sphere_μB": 4.26}, "measured": ["Measured on MnTe (NiAs type, P63/mmc): ordered moment 5 μB (for Mn).", "Measured on MnTe (P63/mmc): ordered moment 4.62 μB (single crystal, for Mn, 2 K, single-crystal neutron diffraction)."], "ground_state": {"method": "r²SCAN+rVV10", "program": "dft", "energy_above_hull_meV_per_atom": 62, "magnetic_order": "antiferromagnetic"}, "notes_on_the_results": {"notes": ["In the calculated order, spins are opposed in all of the Mn1–Mn1 pairs at 3.01 Å and in all of the Mn3–Mn3 pairs at 3.02 Å. An element's sites are numbered as they come in the structure. The real crystal's pattern can be another.", "It isn't an altermagnet, since an inversion takes one spin's atoms to the other's, which makes the two spins' bands the same at every k-point. None of the orders that were searched is one.", "The remaining notes are on the crystal's structure and ground state.", "The crystal lies 62 meV per atom above another structure of this formula, one from our own calculations in space group P4/nmm.", "Another structure of this formula, a measured one (COD 1537607) in space group P6_3/mmc, lies 50 meV per atom below the crystal."]}}